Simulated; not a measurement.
{"material": "amorphous SiO₂/largely crystalline HfO₂ with an oxide layer of 50% Sr and 50% Y", "family": "dipole layers between amorphous silica and largely crystalline hafnia", "design": {"dopant": "Sr", "codopant": "Y", "share": 50}, "added_cations_1e14_per_cm2": {"Sr": 3.63, "Y": 3.63}, "method": "Learned potentials made this structure. NEP89 quenched the two films, and PET-MAD relaxed them, and then, with every mass set to 25 u, melted the middle of the stack at 5000 K, held it at 3200 K for 4.5 ps, cooled it to 1400 K in 9 ps and then to 100 K, and relaxed it. r²SCAN at 500 eV (PAW, Γ point, dipole correction) then relaxed it for up to 12 steps, towards 0.12 eV/Å. Atoms tagged 0 stayed where the potentials put them, and those tagged 2 moved as one body. The undoped stacks' and crystalline oxides' values were calculated beforehand in the DFT code, with the same PAW files. A threshold shift is the vacuum step of a blank, which is the same stack with a layer of HfO₂, less this stack's.", "check_against_measurements": "This method missed its check: for six elements, differences between mean shifts were 0.32 V off, where 0.25 was allowed and predicting no change gives 0.44. That supports a large change's direction, and not its size. The other quantities are unchecked. Measured with Sr alone, in other stacks: the most negative of five caps of unknown dose (Kirsch et al., Applied Physics Letters, 2008), whose shifts were 0.25 to 0.6 V in size (Sivasubramani et al., VLSI Symposium 2007). Measured with Y alone, in other stacks: −0.14 V for 0.1 nm of its oxide, and −0.22 V for 0.7 nm (Zheng et al., IEEE Transactions on Electron Devices, 2022).", "limits": "There is no silicon channel, gate metal or fixed charge, and the layer was put at the interface by hand. The potentials have no explicit long-range electrostatics. PET-MAD's energies favour large dipoles more than r²SCAN's do, so it probably exaggerates differences between layers. The slab's free faces can set its gap. The melt's height is fixed by an assumed volume for each oxide, which the added thickness mostly repeats.", "note": "This is one small glass. Its step scatters from glass to glass by 0.6 to 1.2 V, depending on the layer, so only the mean of many is a prediction. A state's shares are as the DFT code divides it among the atoms, and another division would give other shares.", "zero_of_the_shifts": "The blank only adds HfO₂ to HfO₂, which should shift nothing, yet its vacuum step lies 0.26 ± 0.05 V from that of the stack with no layer, for an unknown cause. So the zero of these shifts is unsure by about that much, and those from the blank were mostly more negative than the measured ones.", "threshold_shift_of_all_cells_V": {"mean": -0.611, "standard_error": 0.078, "cells": 128, "mean_from_the_stack_with_no_layer": -0.346}, "r2SCAN": {"vacuum_step_hafnia_less_silica_eV": -0.451, "slab_gap_eV": 3.98, "highest_filled_state_shares": {"Si": 0.03, "O": 0.94, "Hf": 0.01, "Y": 0.01, "Sr": 0.01}, "lowest_empty_state_shares": {"Si": 0.15, "O": 0.67, "Hf": 0.07, "Y": 0.02, "Sr": 0.1}, "threshold_shift_V": -1.854, "largest_force_left_eV_per_angstrom": 0.077, "dopants": {"Sr": {"effective_coordination_number": 5.99, "oxygen_bond_angstrom": 2.573, "share_of_its_oxygens_on_Si": 0.68, "share_of_its_oxygens_on_Hf": 0.36}, "Y": {"effective_coordination_number": 5.22, "oxygen_bond_angstrom": 2.247, "share_of_its_oxygens_on_Si": 0.33, "share_of_its_oxygens_on_Hf": 0.67}}, "Si_O_Si_bridges": 44, "oxygens_on_one_Si": 9, "O_O_bonds": 0}, "structure_from_the_learned_potentials": {"cell_angstrom": [10.5, 10.5, 29.0], "elements": "Si O Si Si Si O O Si O O Si O O O O O Si O Si O O O O Si O Si Si O O O O Si O O O Si Si Si O O O Si Si Si Si O Si O O O O O O Si O O Si O O O O O O O O O Si O O Si O O Hf Hf O O O O Hf O Hf O O O O O O O Hf O O O O Hf Hf O O O Hf Hf O O Hf Hf O O O Hf O O O O O O O Hf Hf O Hf O O O O O O O O Hf O Hf O Hf Hf O O Hf O Hf O Hf O Hf Hf O Y O O Sr Y O O O O O O O Sr Y Y O Sr Sr", "tags": "000101000001100001110101011000110100001110110110101011000011010011101011212221211122111211212222122122212211221122212211112211121211211221221111111111111111111111", "positions_angstrom": [[4.517, 4.554, 6.14], [3.075, 4.313, 6.834], [4.161, 9.939, 6.158], [6.168, 9.444, 12.271], [8.043, 7.101, 6.223], [4.328, 0.7, 10.158], [4.951, 3.144, 5.484], [3.866, 0.668, 8.638], [1.1, 3.578, 8.5], [8.564, 9.489, 8.589], [5.426, 1.963, 6.501], [8.641, 0.647, 10.787], [8.072, 1.827, 13.062], [9.339, 2.092, 8.229], [1.422, 2.11, 6.393], [8.844, 5.83, 5.627], [1.598, 0.598, 6.974], [6.72, 9.371, 10.703], [3.784, 0.504, 11.727], [2.79, 9.887, 12.089], [9.036, 8.365, 6.285], [4.639, 6.369, 11.952], [6.899, 2.22, 7.066], [8.102, 5.356, 12.738], [2.257, 0.732, 8.452], [5.451, 5.325, 11.078], [8.318, 9.602, 10.217], [7.51, 6.721, 7.721], [4.508, 1.939, 7.855], [8.569, 0.456, 6.332], [1.674, 4.043, 11.729], [8.892, 8.412, 12.77], [5.689, 4.797, 7.247], [5.62, 5.262, 17.954], [2.621, 10.382, 5.938], [6.006, 6.187, 8.02], [9.541, 4.578, 6.342], [8.461, 1.982, 6.847], [5.078, 8.533, 13.073], [5.745, 5.909, 9.597], [9.193, 8.594, 11.1], [9.264, 9.726, 7.122], [3.195, 3.566, 12.159], [3.173, 3.107, 15.089], [1.624, 3.633, 6.948], [0.019, 2.071, 12.355], [9.242, 0.989, 12.354], [5.227, 0.574, 5.686], [4.736, 6.608, 14.653], [0.638, 4.596, 6.083], [2.579, 7.37, 13.53], [5.017, 7.252, 7.299], [7.46, 9.248, 13.219], [4.114, 7.183, 13.261], [9.304, 4.631, 7.976], [4.519, 5.859, 5.149], [5.155, 7.275, 5.672], [0.322, 10.137, 7.166], [5.368, 0.388, 12.359], [3.25, 1.974, 12.098], [6.736, 7.377, 5.288], [3.576, 4.0, 13.662], [4.384, 8.617, 5.251], [4.37, 9.854, 7.797], [8.049, 6.908, 12.421], [9.784, 3.573, 10.408], [0.112, 3.601, 11.808], [8.979, 3.137, 5.826], [9.8, 7.811, 13.954], [10.008, 3.449, 8.861], [4.44, 4.007, 11.107], [9.628, 4.619, 12.623], [3.783, 2.972, 22.33], [2.09, 6.583, 19.716], [9.026, 1.561, 21.845], [3.785, 1.599, 23.805], [2.036, 4.09, 22.028], [9.388, 10.447, 18.559], [0.284, 2.975, 22.326], [7.301, 2.781, 20.114], [5.441, 1.344, 19.749], [0.256, 5.446, 19.718], [5.532, 1.561, 21.844], [3.781, 6.859, 23.776], [0.128, 5.128, 16.204], [9.196, 2.858, 18.192], [3.819, 8.97, 16.37], [2.038, 9.346, 22.016], [5.585, 6.655, 19.646], [3.76, 0.235, 19.965], [7.284, 4.42, 23.849], [1.79, 10.467, 18.419], [3.78, 4.417, 23.851], [0.287, 8.23, 22.297], [5.532, 5.568, 23.414], [9.032, 4.087, 22.034], [8.844, 5.361, 18.004], [3.79, 9.656, 23.835], [9.036, 0.305, 23.422], [0.351, 9.038, 18.191], [5.532, 4.087, 22.038], [0.286, 4.42, 23.843], [7.286, 8.226, 22.301], [3.77, 4.067, 18.358], [0.283, 6.859, 23.768], [5.529, 6.814, 21.822], [3.773, 2.783, 20.154], [8.965, 6.625, 19.667], [5.541, 9.344, 22.019], [2.036, 6.819, 21.818], [1.996, 2.888, 18.223], [7.252, 5.473, 19.942], [7.281, 1.602, 23.806], [0.288, 9.657, 23.835], [0.286, 1.601, 23.796], [8.976, 1.524, 19.703], [3.788, 8.227, 22.298], [7.281, 6.86, 23.777], [7.332, 4.01, 18.412], [5.63, 8.105, 18.192], [5.442, 2.698, 18.223], [2.158, 7.905, 18.24], [9.028, 6.816, 21.819], [7.29, 9.656, 23.84], [5.368, 0.139, 18.081], [3.869, 5.467, 19.855], [7.226, 0.289, 19.822], [2.035, 5.568, 23.407], [2.151, 5.355, 18.047], [7.281, 2.973, 22.332], [0.296, 2.3, 20.244], [7.34, 9.372, 18.384], [9.033, 5.567, 23.409], [0.265, 8.004, 20.079], [7.322, 8.013, 20.151], [5.539, 0.305, 23.423], [2.039, 1.563, 21.843], [0.312, 4.304, 18.014], [9.036, 9.344, 22.017], [2.039, 0.305, 23.42], [7.11, 6.939, 15.984], [2.125, 1.514, 19.691], [3.758, 9.274, 18.378], [3.835, 7.984, 20.141], [6.007, 5.107, 15.627], [7.733, 4.892, 14.217], [9.783, 10.119, 12.977], [1.376, 9.412, 14.009], [5.955, 1.469, 16.377], [8.923, 7.964, 18.082], [7.163, 10.007, 16.435], [6.888, 4.73, 11.683], [7.176, 3.324, 16.409], [0.423, 8.416, 16.334], [3.789, 4.201, 16.216], [4.24, 1.876, 15.199], [6.594, 2.209, 11.209], [5.779, 8.509, 15.537], [9.27, 6.933, 15.972], [1.612, 2.817, 15.072], [2.389, 6.662, 15.97], [9.562, 3.206, 14.93]]}, "structure_after_r2SCAN": {"cell_angstrom": [10.5, 10.5, 29.0], "elements": "Si O Si Si Si O O Si O O Si O O O O O Si O Si O O O O Si O Si Si O O O O Si O O O Si Si Si O O O Si Si Si Si O Si O O O O O O Si O O Si O O O O O O O O O Si O O Si O O Hf Hf O O O O Hf O Hf O O O O O O O Hf O O O O Hf Hf O O O Hf Hf O O Hf Hf O O O Hf O O O O O O O Hf Hf O Hf O O O O O O O O Hf O Hf O Hf Hf O O Hf O Hf O Hf O Hf Hf O Y O O Sr Y O O O O O O O Sr Y Y O Sr Sr", "tags": "000101000001100001110101011000110100001110110110101011000011010011101011212221211122111211212222122122212211221122212211112211121211211221221111111111111111111111", "positions_angstrom": [[4.517, 4.554, 6.14], [3.075, 4.313, 6.834], [4.161, 9.939, 6.158], [6.278, 9.465, 12.236], [8.043, 7.101, 6.223], [4.376, 0.701, 10.135], [4.951, 3.144, 5.484], [3.866, 0.668, 8.638], [1.1, 3.578, 8.5], [8.564, 9.489, 8.589], [5.426, 1.963, 6.501], [8.696, 0.682, 10.807], [8.194, 1.875, 13.094], [9.339, 2.092, 8.229], [1.422, 2.11, 6.393], [8.844, 5.83, 5.627], [1.598, 0.598, 6.974], [6.814, 9.355, 10.677], [3.894, 0.533, 11.719], [2.884, 9.936, 12.082], [9.036, 8.365, 6.285], [4.762, 6.401, 11.951], [6.899, 2.22, 7.066], [8.251, 5.414, 12.675], [2.257, 0.732, 8.452], [5.553, 5.36, 11.072], [8.397, 9.637, 10.219], [7.51, 6.721, 7.721], [4.508, 1.939, 7.855], [8.569, 0.456, 6.332], [1.786, 4.045, 11.636], [9.016, 8.455, 12.728], [5.689, 4.797, 7.247], [5.898, 5.367, 17.856], [2.621, 10.382, 5.938], [6.006, 6.187, 8.02], [9.541, 4.578, 6.342], [8.461, 1.982, 6.847], [5.195, 8.574, 13.03], [5.79, 5.946, 9.589], [9.326, 8.655, 11.068], [9.264, 9.726, 7.122], [3.305, 3.609, 12.113], [3.402, 3.183, 15.02], [1.624, 3.633, 6.948], [0.121, 2.12, 12.344], [9.343, 1.036, 12.36], [5.227, 0.574, 5.686], [4.924, 6.682, 14.638], [0.638, 4.596, 6.083], [2.727, 7.408, 13.512], [5.017, 7.252, 7.299], [7.576, 9.281, 13.18], [4.262, 7.227, 13.259], [9.304, 4.631, 7.976], [4.519, 5.859, 5.149], [5.155, 7.275, 5.672], [0.322, 10.137, 7.166], [5.484, 0.408, 12.318], [3.415, 2.021, 12.09], [6.736, 7.377, 5.288], [3.687, 4.108, 13.591], [4.384, 8.617, 5.251], [4.37, 9.854, 7.797], [8.16, 6.963, 12.355], [9.809, 3.548, 10.408], [0.218, 3.636, 11.763], [8.979, 3.137, 5.826], [9.942, 7.834, 13.878], [10.008, 3.449, 8.861], [4.55, 4.046, 11.065], [9.792, 4.726, 12.537], [4.093, 3.104, 22.211], [2.386, 6.705, 19.614], [9.336, 1.693, 21.726], [4.095, 1.732, 23.686], [2.346, 4.222, 21.909], [9.694, 10.563, 18.454], [0.594, 3.107, 22.207], [7.617, 2.911, 19.998], [5.741, 1.466, 19.637], [0.542, 5.579, 19.626], [5.841, 1.693, 21.725], [4.091, 6.992, 23.657], [0.416, 5.182, 16.138], [9.486, 2.957, 18.058], [4.088, 9.122, 16.271], [2.348, 9.478, 21.897], [5.876, 6.783, 19.527], [4.063, 0.364, 19.854], [7.593, 4.552, 23.73], [2.078, 10.568, 18.332], [4.09, 4.55, 23.732], [0.596, 8.362, 22.178], [5.841, 5.7, 23.295], [9.342, 4.219, 21.915], [9.141, 5.472, 17.916], [4.099, 9.788, 23.716], [9.346, 0.437, 23.303], [0.645, 9.142, 18.076], [5.841, 4.22, 21.92], [0.595, 4.552, 23.724], [7.596, 8.358, 22.182], [4.066, 4.177, 18.284], [0.592, 6.992, 23.649], [5.839, 6.947, 21.703], [4.07, 2.907, 20.039], [9.256, 6.748, 19.566], [5.85, 9.476, 21.9], [2.345, 6.952, 21.699], [2.305, 2.981, 18.116], [7.539, 5.603, 19.836], [7.59, 1.734, 23.687], [0.597, 9.789, 23.716], [0.595, 1.733, 23.677], [9.282, 1.646, 19.59], [4.097, 8.359, 22.179], [7.59, 6.992, 23.658], [7.628, 4.132, 18.315], [5.935, 8.213, 18.043], [5.736, 2.812, 18.111], [2.45, 8.009, 18.125], [9.337, 6.948, 21.7], [7.6, 9.789, 23.721], [5.675, 0.247, 17.985], [4.172, 5.597, 19.762], [7.533, 0.429, 19.7], [2.345, 5.7, 23.288], [2.436, 5.447, 17.987], [7.59, 3.106, 22.213], [0.599, 2.456, 20.11], [7.645, 9.5, 18.284], [9.343, 5.7, 23.29], [0.562, 8.141, 19.961], [7.615, 8.152, 20.028], [5.848, 0.438, 23.304], [2.349, 1.695, 21.724], [0.614, 4.39, 17.958], [9.346, 9.477, 21.898], [2.349, 0.438, 23.302], [7.369, 6.981, 15.877], [2.423, 1.626, 19.583], [4.038, 9.406, 18.273], [4.144, 8.116, 20.014], [6.23, 5.173, 15.559], [7.911, 4.91, 14.137], [9.889, 10.165, 12.964], [1.497, 9.442, 13.976], [6.241, 1.567, 16.261], [9.212, 8.077, 17.972], [7.455, 10.105, 16.324], [7.01, 4.783, 11.64], [7.461, 3.418, 16.323], [0.697, 8.474, 16.229], [4.013, 4.283, 16.138], [4.561, 2.028, 15.048], [6.675, 2.289, 11.312], [6.043, 8.579, 15.503], [9.521, 6.981, 15.922], [1.861, 2.798, 15.035], [2.623, 6.711, 15.908], [9.755, 3.26, 14.954]]}, "run_times": ["melt and quench of 2 cells with the learned potential PET-MAD, 64 runs (162 atoms): 1,998 to 7,492 s each on 4 vCPUs (AMD EPYC, Intel Xeon).", "r²SCAN relaxation, 128 runs (162 atoms): 122 to 1,138 s each on 16 vCPUs (AMD EPYC, Intel Xeon).", "HSE06 single point, 4 runs (162 atoms): 464 to 1,174 s each on 16 vCPUs (AMD EPYC, Intel Xeon)."]}